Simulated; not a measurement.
{"formula": "SrY2S4", "space_group": "Pnma", "property": "point defect", "of": {"defect": "F on S's site", "site": ["S", "4c", 0.4763, 0.25, 0.2842]}, "method": {"name": "HSE06 supercell at one k-point, with the atoms held where r²SCAN left them after a search in PBEsol, and corrected for its size", "program": "VASP 6.6.1, with our DFT code for the band gap and the permittivities, and pydefect 0.10.1 for the correction", "known_error": "Twenty donors' levels were 0.13 eV from measured ones on average, but the eight deeper than 0.1 eV were 0.3 off and the worst 1.2."}, "notes": ["Only the nearest neighbours are listed, so longer bonds may be left out.", "The remaining notes are on the crystal's structure and ground state.", "The gap in r²SCAN is typically 20 to 30% too narrow, by our tests."], "caution": "Some of these results are doubtful; see the notes after them.", "structure": {"cell": {"a": 12.039, "b": 3.992, "c": 14.347}, "sites": [["Sr", "4c", 0.2419, 0.25, 0.162], ["Y", "4c", 0.0666, 0.25, 0.3894], ["Y", "4c", 0.0817, 0.25, 0.8994], ["S", "4c", 0.0866, 0.25, 0.578], ["S", "4c", 0.2933, 0.25, 0.8257], ["S", "4c", 0.3707, 0.25, 0.5275], ["S", "4c", 0.4763, 0.25, 0.2842]], "relaxed_in": "r²SCAN", "starting_structure": "a calculated one from the Materials Project"}, "values": {"host_band_gap_eV": 2.76, "stable_charges": [1, 0], "transition_levels": [{"charges": "+1/0", "above_valence_band_eV": 2.73, "below_conduction_band_eV": 0.03, "kind": "shallow donor"}]}, "ground_state": {"method": "r²SCAN", "program": "our DFT code", "energy_above_hull_meV_per_atom": 0, "magnetic_order": "none"}, "notes_on_the_results": {"notes": ["Charges from +1 to −1 were calculated, in a supercell of 84 atoms whose images lie 12.0 Å apart. There, at one mean-value k-point, away from Γ, VASP relaxed ten defect structures with PBEsol, and then, with r²SCAN, the best at each charge that the defect held. A relaxation stops, often at its first step in the second functional, once it is predicted to gain under 4 meV more in the first or 8 meV in the second, and that gain is counted. One that runs out of steps may have up to 50 meV left. The size correction (after Kumagai and Oba) uses a static permittivity of 14.5 to 17.0 by axis. Of three sites it is on the one that is lowest at a charge of +1, by 0.21 and 0.54 eV in PBEsol. Its other charges were started only there, and on another site its levels may differ. Of the four sites that S has, only three were calculated.", "VASP then ran HSE06 on two of the defect's structures and on the perfect cell, with the atoms held. Those are the states that were stable in r²SCAN or might become so, and the hybrid hasn't tested any other charge. The valence-band top is the perfect cell's highest level, moved by r²SCAN's step from its k-point to the true top, and the gap of 2.8 eV is HSE06's by our DFT code.", "As the Fermi level rises through the gap, the defect's charge goes from +1 to 0. (+1/0) is shallow: no deeper state of its electron was found, and a hydrogen-like model with a calculated band mass of 0.56 free-electron masses binds it by roughly 0.032 eV. No negative state was found to be stable in the gap.", "Counting from the valence-band top, the study from r²SCAN's energies, in the same gap, has (+1/0) shallow, about 0.032 eV from the conduction-band bottom by a hydrogen-like model.", "At a charge of +1, it has 2 Y at 2.27 Å, where S had 3 Y at 2.68 to 2.72 Å and 2 Sr at 3.29 to 3.32 Å (of which 2 Sr are now 3.62 Å away and 1 Y is now 3.52 Å away), and lies 0.6 Å off the site.", "In HSE06 some of the charge is in a band at a charge of 0, so that state is left out.", "At a charge of −1 the extra electrons spread widely from each of the search's usual starting structures that settled in PBEsol, whose conduction band lies too low. So four distorted starting structures were relaxed again at a k-point where that band lies 0.55 eV higher. None gave a settled structure with those electrons localised in the gap. A DX centre isn't ruled out.", "These further numbers aren't settled. A state at a charge of 0 isn't counted, since some of the charge is in a band. If it is counted, then by HSE06's own states, at +1 and 0, (+1/0) lies 0.15 eV inside the conduction band. The energy of so spread an electron depends on the cell. At its one k-point, the perfect crystal's lowest empty level lies 0.30 eV above the conduction-band bottom, and the electron gains up to 0.06 eV by exchange with itself.", "A shallow level's depth isn't the hybrid's own, since the model takes its mass and permittivity from the study in r²SCAN. HSE06 often makes so wide a gap too narrow, by a few tenths of an eV or, in the widest, by over 2 eV, so levels may lie further from one edge or both than is given, and one just inside the true gap may be missed."]}, "run_times": {"this_property": ["Our DFT code, r²SCAN single point (28 atoms, 12 k-points): 19 s on 4 vCPUs (AMD EPYC).", "Our DFT code, HSE06 single point (28 atoms, 12 k-points): 1.8 min on 32 vCPUs (AMD EPYC).", "Our DFT code, r²SCAN single point with band energies (28 atoms, 32 k-points, bands at 4 k-points): 11 s on 16 vCPUs (AMD EPYC).", "Our DFT code, r²SCAN DFPT Γ-point phonons, permittivity and Born charges with their ground state (28 atoms, 24 k-points, further k-points of its own for the field's response): 2.8 min on 16 vCPUs (AMD EPYC).", "pydefect, finite-size charge corrections, 10 runs: 2 to 3 s each on 4 vCPUs, summing to 27 s.", "Its runs, timed or not, include those on the perfect crystal, and the semilocal search for the defect's structures."]}}